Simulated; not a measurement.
{"series": "Core levels after a step on amorphous SiO₂ with 4.1 OH per nm²: first a precursor of Si binds at O–H and loses OMe as MeOH; and in this step the grafted group loses OMe as MeOH to another O–H", "what_changes": "the rest of the precursor", "about": "These values are gathered from the members' own records, and the series may have further members that aren't given here. A pair of members is compared in the methods that have both. The methods disagree on it if two put it in opposite orders, each by more than any stated margin, and it's otherwise too close to tell if one is within that margin. Signs are counted likewise. A percentage is null where the mean size is within the margin. Agreement between methods doesn't show that they're right.", "quantities": [{"quantity": "Si 2p3/2 binding energy from the clean face's vacuum level, in eV", "methods_and_checks": ["Plane-wave PAW DFT in VASP 6.6.1, as the difference of total energies with and without a core hole, corrected on a surface for the hole's periodic images. Each functional takes the same structure, which r²SCAN+rVV10 in our DFT code relaxed, mostly from a learned potential's proposal. Each element's binding energies are tied to one measured line, so the functionals' agreement on their size shows little, and it's their changes between members that test them. The runs have a frozen core, and on our test molecules r²SCAN's 2p shifts of Al, Si, P and S were on average 6 to 7% larger than all-electron PySCF's, by up to 0.6 eV, and some metals' were off by as large a share or more. A small shift whose initial- and final-state parts nearly cancel can be off by a larger one. A member with unlike atoms of an element gives the sort that its note names. Unless the quantity names an element, that atom can be of another element from one member to the next, as the one that binds comes first. Outside metals each face has its own zero, its vacuum level, so a change of binding energy between faces includes that of their potentials, and spectra wouldn't show it as it stands. Members can differ in their site and coverage, and their own records have the known errors."], "members": [{"member": "Si(nPr)(OMe)₃", "note": "2p3/2 of Si in C4H10OSi, bonded to O and C, and to 2 O of the surface; its sort is unchecked against measurements", "r²SCAN": 108.14, "HSE06": 108.19, "PBEsol": 107.98}, {"member": "SiPh(OMe)₃", "note": "2p3/2 of Si in C7H8OSi, bonded to O and C, and to 2 O of the surface; its sort is unchecked against measurements", "r²SCAN": 108.08, "HSE06": 108.14, "PBEsol": 107.91}], "agreement": {"margin": 0.1, "all methods": {"on_each_member's_sign": {"agree": 2, "disagree": 0}, "on_each_pair's_order": {"agree": 0, "disagree": 0, "too_close_to_tell": 1}}, "HSE06 against r²SCAN": {"on_each_member's_sign": {"agree": 2, "disagree": 0}, "on_each_pair's_order": {"agree": 0, "disagree": 0, "too_close_to_tell": 1}, "mean_difference": 0.055, "mean_absolute_difference_as_percent_of_the_mean_size": 0.1, "mean_absolute_difference_in_changes_between_members_as_percent_of_their_mean_size": null}, "PBEsol against r²SCAN": {"on_each_member's_sign": {"agree": 2, "disagree": 0}, "on_each_pair's_order": {"agree": 0, "disagree": 0, "too_close_to_tell": 1}, "mean_difference": -0.165, "mean_absolute_difference_as_percent_of_the_mean_size": 0.2, "mean_absolute_difference_in_changes_between_members_as_percent_of_their_mean_size": null}}}, {"quantity": "O 1s binding energy from the clean face's vacuum level, in eV", "methods_and_checks": ["Plane-wave PAW DFT in VASP 6.6.1, as the difference of total energies with and without a core hole, corrected on a surface for the hole's periodic images. Each functional takes the same structure, which r²SCAN+rVV10 in our DFT code relaxed, mostly from a learned potential's proposal. Each element's binding energies are tied to one measured line, so the functionals' agreement on their size shows little, and it's their changes between members that test them. The runs have a frozen core, and on our test molecules r²SCAN's 2p shifts of Al, Si, P and S were on average 6 to 7% larger than all-electron PySCF's, by up to 0.6 eV, and some metals' were off by as large a share or more. A small shift whose initial- and final-state parts nearly cancel can be off by a larger one. A member with unlike atoms of an element gives the sort that its note names. Unless the quantity names an element, that atom can be of another element from one member to the next, as the one that binds comes first. Outside metals each face has its own zero, its vacuum level, so a change of binding energy between faces includes that of their potentials, and spectra wouldn't show it as it stands. Members can differ in their site and coverage, and their own records have the known errors."], "members": [{"member": "Si(nPr)(OMe)₃", "note": "1s of O in C4H10OSi, bonded to C and Si; its sort is unchecked against measurements", "r²SCAN": 538.47, "HSE06": 538.45, "PBEsol": 538.53}, {"member": "SiPh(OMe)₃", "note": "1s of O in C7H8OSi, bonded to C and Si; its sort is unchecked against measurements", "r²SCAN": 538.36, "HSE06": 538.34, "PBEsol": 538.41}], "agreement": {"margin": 0.1, "all methods": {"on_each_member's_sign": {"agree": 2, "disagree": 0}, "on_each_pair's_order": {"agree": 1, "disagree": 0}}, "HSE06 against r²SCAN": {"on_each_member's_sign": {"agree": 2, "disagree": 0}, "on_each_pair's_order": {"agree": 1, "disagree": 0}, "mean_difference": -0.02, "mean_absolute_difference_as_percent_of_the_mean_size": 0.0, "mean_absolute_difference_in_changes_between_members_as_percent_of_their_mean_size": 0.0}, "PBEsol against r²SCAN": {"on_each_member's_sign": {"agree": 2, "disagree": 0}, "on_each_pair's_order": {"agree": 1, "disagree": 0}, "mean_difference": 0.055, "mean_absolute_difference_as_percent_of_the_mean_size": 0.0, "mean_absolute_difference_in_changes_between_members_as_percent_of_their_mean_size": 9.1}}}, {"quantity": "C 1s binding energy from the clean face's vacuum level, in eV", "methods_and_checks": ["Plane-wave PAW DFT in VASP 6.6.1, as the difference of total energies with and without a core hole, corrected on a surface for the hole's periodic images. Each functional takes the same structure, which r²SCAN+rVV10 in our DFT code relaxed, mostly from a learned potential's proposal. Each element's binding energies are tied to one measured line, so the functionals' agreement on their size shows little, and it's their changes between members that test them. The runs have a frozen core, and on our test molecules r²SCAN's 2p shifts of Al, Si, P and S were on average 6 to 7% larger than all-electron PySCF's, by up to 0.6 eV, and some metals' were off by as large a share or more. A small shift whose initial- and final-state parts nearly cancel can be off by a larger one. A member with unlike atoms of an element gives the sort that its note names. Unless the quantity names an element, that atom can be of another element from one member to the next, as the one that binds comes first. Outside metals each face has its own zero, its vacuum level, so a change of binding energy between faces includes that of their potentials, and spectra wouldn't show it as it stands. Members can differ in their site and coverage, and their own records have the known errors."], "members": [{"member": "Si(nPr)(OMe)₃", "note": "1s of C in C4H10OSi, bonded to 3 H and O; its sort is unchecked against measurements", "r²SCAN": 292.48, "HSE06": 292.52, "PBEsol": 292.38}, {"member": "SiPh(OMe)₃", "note": "1s of C in C7H8OSi, bonded to 3 H and O; its sort is unchecked against measurements", "r²SCAN": 292.32, "HSE06": 292.35, "PBEsol": 292.21}], "agreement": {"margin": 0.1, "all methods": {"on_each_member's_sign": {"agree": 2, "disagree": 0}, "on_each_pair's_order": {"agree": 1, "disagree": 0}}, "HSE06 against r²SCAN": {"on_each_member's_sign": {"agree": 2, "disagree": 0}, "on_each_pair's_order": {"agree": 1, "disagree": 0}, "mean_difference": 0.035, "mean_absolute_difference_as_percent_of_the_mean_size": 0.0, "mean_absolute_difference_in_changes_between_members_as_percent_of_their_mean_size": 6.2}, "PBEsol against r²SCAN": {"on_each_member's_sign": {"agree": 2, "disagree": 0}, "on_each_pair's_order": {"agree": 1, "disagree": 0}, "mean_difference": -0.105, "mean_absolute_difference_as_percent_of_the_mean_size": 0.0, "mean_absolute_difference_in_changes_between_members_as_percent_of_their_mean_size": 6.2}}}, {"quantity": "shift from the substrate's own line, of a surface atom that the species has changed, in eV", "methods_and_checks": ["Plane-wave PAW DFT in VASP 6.6.1, as the difference of total energies with and without a core hole, corrected on a surface for the hole's periodic images. Each functional takes the same structure, which r²SCAN+rVV10 in our DFT code relaxed, mostly from a learned potential's proposal. Each element's binding energies are tied to one measured line, so the functionals' agreement on their size shows little, and it's their changes between members that test them. The runs have a frozen core, and on our test molecules r²SCAN's 2p shifts of Al, Si, P and S were on average 6 to 7% larger than all-electron PySCF's, by up to 0.6 eV, and some metals' were off by as large a share or more. A small shift whose initial- and final-state parts nearly cancel can be off by a larger one. A member with unlike atoms of an element gives the sort that its note names. Unless the quantity names an element, that atom can be of another element from one member to the next, as the one that binds comes first. Outside metals each face has its own zero, its vacuum level, so a change of binding energy between faces includes that of their potentials, and spectra wouldn't show it as it stands. Members can differ in their site and coverage, and their own records have the known errors."], "members": [{"member": "Si(nPr)(OMe)₃", "note": "1s of surface O bonded to Si, and to Si of the species; its sort is unchecked against measurements", "r²SCAN": -0.02, "HSE06": -0.01, "PBEsol": 0.01}, {"member": "SiPh(OMe)₃", "note": "1s of surface O bonded to Si, and to Si of the species; its sort is unchecked against measurements", "r²SCAN": -0.08, "HSE06": -0.06, "PBEsol": -0.05}], "agreement": {"margin": 0.1, "all methods": {"on_each_member's_sign": {"agree": 0, "disagree": 0, "too_close_to_tell": 2}, "on_each_pair's_order": {"agree": 0, "disagree": 0, "too_close_to_tell": 1}}, "HSE06 against r²SCAN": {"on_each_member's_sign": {"agree": 0, "disagree": 0, "too_close_to_tell": 2}, "on_each_pair's_order": {"agree": 0, "disagree": 0, "too_close_to_tell": 1}, "mean_difference": 0.015, "mean_absolute_difference_as_percent_of_the_mean_size": null, "mean_absolute_difference_in_changes_between_members_as_percent_of_their_mean_size": null}, "PBEsol against r²SCAN": {"on_each_member's_sign": {"agree": 0, "disagree": 0, "too_close_to_tell": 2}, "on_each_pair's_order": {"agree": 0, "disagree": 0, "too_close_to_tell": 1}, "mean_difference": 0.03, "mean_absolute_difference_as_percent_of_the_mean_size": null, "mean_absolute_difference_in_changes_between_members_as_percent_of_their_mean_size": null}}}]}